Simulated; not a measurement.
{"material": "Ruddlesden–Popper Sr₅Ti₄O₁₃ with 2 La for Sr and 2 Al for Ti in 2 formula units, in the lowest arrangement found, stress-free", "wanted": "its permittivity, soft modes and gap, as a capacitor's dielectric", "series": ["Ruddlesden–Popper Sr₅Ti₄O₁₃ with n times 1 La for Sr and 1 Al for Ti, in the lowest arrangement found, stress-free: the share changes", "Ruddlesden–Popper Sr₅Ti₄O₁₃ with 2 La for Sr and 2 M for Ti in 2 formula units, in the lowest arrangement found, stress-free: M changes", "Ruddlesden–Popper Sr₅Ti₄O₁₃ with 2 La for Sr in 2 formula units, made neutral, in the lowest arrangement found, stress-free: what makes it neutral changes"], "method": "Plane-wave PAW DFT in VASP 6.6.1 (a patched build, r10), at 0 K and without spin, in a neutral periodic cell, Sr₈La₂Ti₆Al₂O₂₆. It has a cutoff of 600 eV, mostly the GW potentials, a correction for Pulay stress, and 16 k-points, moved a quarter of a step off Γ. The learned potential PET-MAD relaxed all 330 distinct arrangements of the added and missing atoms. It then searched for distortions from 222 shaken starts, and PBEsol relaxed its lowest 6 minima and went on from the lowest. The arrangements had two searches, of which the second and longer favoured symmetric ones, and replaced the first only if PBEsol put it 3 meV per formula unit lower. As the cell repeats, its added La and Al atoms form endless sheets of sites under 4 Å apart. Each functional relaxed the atoms and the lattice itself, and went on downhill wherever a vibration at Γ was unstable, alone or with a strain, whose stiffness was taken from the learned potential. So only distortions with this cell's period were tried. Force constants are by central differences: along all 129 directions in PBEsol, and along the soft and polar ones (21 in r²SCAN+rVV10 and 20 in the LDA) in the others, with PBEsol's between the rest. Optical permittivities and Born charges are by perturbation theory, which VASP doesn't have for meta-GGAs. So each permittivity that is labelled r²SCAN+rVV10 has that functional's structure and forces, but PBEsol's optical part and Born charges on that structure. For fields of 1 MV/cm, the atoms are relaxed at fixed strain under the field's forces on their zero-field Born charges, with the symmetry that the field leaves. Gaps are on a finer mesh through Γ. A hybrid's is for the r²SCAN+rVV10 structure, as PBEsol's gap there plus the hybrid's change from it on a coarse mesh. The dielectric-dependent hybrid is PBE0 with its share of exact exchange set to 1 over PBEsol's mean optical permittivity there.", "definitions": "Permittivities are relative and at fixed strain, for one domain with classical ions at 0 K, and have no part from moving walls, hopping defects or carriers. a, b and c are the conventional axes of the ideal Ruddlesden–Popper structure, as this cell deforms them. Where it shears them, values along a, b and c are along the three perpendicular directions that lie nearest to them. A mean is a third of the trace. A numerical range is for every force constant being 0.1 eV/Å² stiffer or softer, and a permittivity is given as over a value where a direction that carries a dipole is too flat to resolve. The permittivity between two fields is the change in electric displacement over the change in field, each applied to the relaxed cell. An axis's soft mode is the lowest transverse vibration that gives at least a tenth of the ions' permittivity along it, or else the one that gives most. Where several give about a tenth, a slight change in the forces can change which that is. A negative frequency is an imaginary one. A polar distortion is one that allows a polarisation which the ions on their ideal sites wouldn't, and may be only a dopant's off-centring. Shifts are from the nearest ideal sites, less the anions' mean shift. Their polarisation has no part from the electrons, and includes that of the atoms that move around a dopant or vacancy, which isn't ferroelectricity. Space groups hold within 0.012 Å, and coordinations are Hoppe's effective ones. A cell's framework is the bonds of the cations on Ti's sites, up to 1.3 times each one's mean length. The cell counts as its phase while it keeps most of the ideal framework's bonds, gains few others, and keeps roughly its shape, so it may be tilted, distorted, or rebuilt around a dopant.", "known_errors": ["Against measurements, where the first method is judged by marks that were set beforehand. In these checks alone, a cell with any polar distortion counts as having a 1/ε of 0, since none of the measured crystals is ferroelectric.", "1/ε of titanates and KTaO₃ at room temperature, in r²SCAN+rVV10, PBEsol and the LDA: 5 values are off by a mean 46%, 61% and 32%, or with signs −43%, −61% and −12% (mark 20%). That misses. Scored again afterwards, with each polar cell's own permittivity: 5 values are off by a mean 36%, 42% and 32%, or with signs −33%, −41% and −12%.", "1/ε of rutile, titanates and BaZrO₃ under 50 K, in r²SCAN+rVV10, PBEsol and the LDA: 6 values are off by a mean 32%, 49% and 31%, or with signs −27%, −49% and −2.7% (mark 20%). That misses.", "1/ε between undoped oxides or their axes, in r²SCAN+rVV10, PBEsol and the LDA: 20 changes are off by 23%, 24% and 26% of their mean size (mark 50%); the sign is right in 20, 20 and 20 of 20 (mark 80%). That passes. Scored again afterwards, with each polar cell's own permittivity: 20 changes are off by 24%, 26% and 26% of their mean size; the sign is right in 20, 19 and 20 of 20.", "1/ε with doping or alloying, in rutile, perovskites and MgO, where Al in rutile has only a sign, in r²SCAN+rVV10, PBEsol and the LDA: 7 changes are off by 132%, 122% and 136% of their mean size (mark 50%); the sign is right in 8, 5 and 7 of 10 (mark 80%). That misses. Scored again afterwards, with each polar cell's own permittivity: 7 changes are off by 62%, 72% and 63% of their mean size; the sign is right in 8, 6 and 7 of 10.", "Whether a crystal, alloy or strained film is ferroelectric when cold, in r²SCAN+rVV10, PBEsol and the LDA: it's right in 17, 15 and 17 of 19 (mark 80%). That passes.", "SrTiO₃'s permittivity between ±1 MV/cm at room temperature, from a fit that is probably extrapolated, and which of two directions in rutile a field lowers more, in r²SCAN+rVV10, PBEsol and the LDA: 1 value is off by 39%, 54% and 17%, or with signs 39%, 54% and 17% (mark 30%); the sign is right in 1, 1 and 1 of 1 (mark 100%). That misses.", "Undoped oxides' soft modes at room temperature, in r²SCAN+rVV10, PBEsol and the LDA: 11 values are off by a mean 17%, 27% and 15%, or with signs −14%, −27% and −9% (mark 15%). That misses.", "Undoped oxides' lattice constants at room temperature, in r²SCAN+rVV10, PBEsol and the LDA: 12 values are off by a mean 0.2%, 0.3% and 1.2%, or with signs −0.2%, −0.3% and −1.2% (mark 0.5%). That passes.", "Undoped oxides' optical permittivity, which for the first method is PBEsol's on its structure, in r²SCAN+rVV10, PBEsol and the LDA: 7 values are off by a mean 15%, 16% and 15%, or with signs 15%, 16% and 15% (mark 10%). That misses.", "Undoped oxides' gaps, mostly optical ones, in HSE06, the dielectric-dependent hybrid, r²SCAN+rVV10, PBEsol and the LDA: 18 values are off by a mean 8%, 6%, 29%, 42% and 40%, or with signs −2.6%, 3.0%, −29%, −42% and −40% (mark 10%); 11 changes are off by 38%, 20%, 38%, 48% and 43% of their mean size (mark 50%); the sign is right in 10, 11, 10, 9 and 10 of 11 (mark 80%). That passes.", "A ferroelectric cell's permittivity is that of one frozen domain. So a dopant or strain that makes it more polar can lower it here, and yet raise it at room temperature, by bringing the Curie point nearer. No such permittivity has a check against measurements.", "A finer k-mesh moved a soft mode's force constant by up to 0.1 eV/Å² in rutile, anatase and SrTiO₃, which is about 3% of a permittivity of 100, and 30% of one of 1,000. Equivalent axes can differ by as much. Four cases were repeated whole on finer meshes, which moved their gaps by under 1%.", "In the first 63 repeats in Quantum ESPRESSO, with other potentials, PBEsol's 1/ε differed by a median 3%. Soft crystals differed more: KTaO₃'s permittivity was about 330 here and 2,500 there, and BaO's 109 and 75.", "A doped cell is one arrangement, and not an average over them. So the arrangement, and the cell's shape, can decide the sign of a change, and of a trend with the share.", "The learned potential slightly favours polar forms. Of the first 135 cells that were searched again from another seed, two ended lower, by 1 and 4 meV per formula unit. "], "doubts": ["Some of these results are doubtful; see the notes after them."], "static_permittivity_along_a_b_c": {"r²SCAN+rVV10": [65.1, 65.0, 28.6], "PBEsol": [73.5, 73.7, 30.2], "LDA": [59.9, 60.0, 28.0]}, "mean_static_permittivity": {"r²SCAN+rVV10": 52.9, "PBEsol": 59.1, "LDA": 49.3}, "principal_static_permittivities": {"r²SCAN+rVV10": [28.6, 65.0, 65.1], "PBEsol": [30.2, 72.0, 75.3], "LDA": [27.9, 58.5, 61.4]}, "optical_permittivity_along_a_b_c": {"PBEsol on the r²SCAN+rVV10 structure": [5.4, 5.4, 5.21], "PBEsol": [5.39, 5.39, 5.2], "LDA": [5.39, 5.39, 5.21]}, "along b (the most polarisable axis in PBEsol)": {"static_permittivity's_numerical_range": {"r²SCAN+rVV10": [63.1, 67.1], "PBEsol": [71.0, 76.6], "LDA": [58.3, 61.9]}, "permittivity_between_fields_of_±1_MV_per_cm": {"r²SCAN+rVV10": 62.4, "PBEsol": 70.2, "LDA": 58.8}, "polarisation_gained_in_each_field_uC_per_cm2": {"r²SCAN+rVV10": [5.44, 5.44], "PBEsol": [6.13, 6.13], "LDA": [5.12, 5.12]}, "energy_stored_in_each_field_J_per_cm3": {"r²SCAN+rVV10": [2.65, 2.65], "PBEsol": [2.99, 2.99], "LDA": [2.53, 2.53]}}, "soft_mode_along_a_b_c_per_cm": {"r²SCAN+rVV10": [145, 145, 177], "PBEsol": [134, 134, 169], "LDA": [144, 144, 175]}, "its_share_of_the_ions'_permittivity": {"r²SCAN+rVV10": [0.38, 0.21, 0.14], "PBEsol": [0.26, 0.32, 0.18], "LDA": [0.27, 0.28, 0.14]}, "the_cell's_lowest_and_highest_optical_vibration_per_cm": {"PBEsol": [23, 829]}, "gap_eV": {"r²SCAN+rVV10": 2.32, "PBEsol": 1.95, "LDA": 1.95, "HSE06": 3.45, "dielectric-dependent hybrid": 3.6}, "dielectric-dependent_hybrid's_share_of_exact_exchange": 0.187, "space_group": {"r²SCAN+rVV10": "P-1", "PBEsol": "P-1", "LDA": "P-1"}, "a_b_c_A": {"r²SCAN+rVV10": [3.863, 3.863, 35.697], "PBEsol": [3.86, 3.859, 35.61], "LDA": [3.825, 3.825, 35.282]}, "angles_deg": {"r²SCAN+rVV10": [90.0, 90.0, 90.0], "PBEsol": [90.1, 89.9, 89.9], "LDA": [90.1, 89.9, 89.9]}, "volume_per_formula_unit_A3": {"r²SCAN+rVV10": 266.41, "PBEsol": 265.25, "LDA": 258.12}, "mean_polar_shift_of_Ti_along_a_b_c_A": {"r²SCAN+rVV10": [0.0, 0.0, 0.0], "PBEsol": [0.0, 0.0, 0.0], "LDA": [0.0, 0.0, 0.0]}, "mean_angle_at_the_anions_that_join_octahedra_deg": {"r²SCAN+rVV10": 175.6, "PBEsol": 172.6, "LDA": 172.8}, "what_explains_them_in_r²SCAN+rVV10": {"by_element": {"Sr": {"mean_bond_A": 2.698, "shortest_bond_A": 2.477, "coordination": 10.3, "largest_shift_A": 0.05, "mean_PBEsol_born_charge_along_a_b_c_e": [2.48, 2.48, 2.74]}, "La": {"mean_bond_A": 2.679, "shortest_bond_A": 2.575, "coordination": 11.6, "largest_shift_A": 0.0, "mean_PBEsol_born_charge_along_a_b_c_e": [4.4, 4.4, 3.85]}, "Ti": {"mean_bond_A": 1.946, "shortest_bond_A": 1.894, "coordination": 6.0, "largest_shift_A": 0.05, "mean_PBEsol_born_charge_along_a_b_c_e": [6.53, 6.53, 5.74]}, "Al": {"mean_bond_A": 1.908, "shortest_bond_A": 1.881, "coordination": 6.0, "largest_shift_A": 0.0, "mean_PBEsol_born_charge_along_a_b_c_e": [3.78, 3.78, 3.68]}, "O": {"largest_shift_A": 0.16, "mean_PBEsol_born_charge_along_a_b_c_e": [-2.9, -2.9, -2.75]}}, "framework's_bonds": {"ideal": 48, "lost": 0, "new": 0}, "valence_edge": {"over_the_mean_potential_at_the_oxygen_cores_eV": 122.07, "elements'_shares": {"O": 0.97}}, "conduction_edge": {"over_the_mean_potential_at_the_oxygen_cores_eV": 124.38, "elements'_shares": {"Ti": 0.95}}}, "changes": {"from": "Ruddlesden–Popper Sr₅Ti₄O₁₃, stress-free", "1000 over the mean static permittivity": {"r²SCAN+rVV10": 16.4, "PBEsol": 15.8, "LDA": 15.5, "methods_agree_on_the_sign": "yes"}, "the permittivity between fields of ±1 MV/cm along the most polarisable axis": {"r²SCAN+rVV10": -104.6, "PBEsol": -120.8, "LDA": -91.2, "methods_agree_on_the_sign": "yes"}, "the gap, in eV": {"r²SCAN+rVV10": 0.07, "PBEsol": 0.11, "LDA": 0.11, "HSE06": 0.07, "dielectric-dependent hybrid": 0.21, "methods_agree_on_the_sign": "yes"}}, "r²SCAN+rVV10_structure": {"cell_A": [[3.863, 3.863, 0.0], [3.864, -3.864, 0.0], [-1.932, -1.931, -17.848]], "fractional_positions": {"Sr": "0.2123 0.4999 0.4249; 0.1070 0.4998 0.2141; 0.7131 0.9999 0.4260; 0.2877 0.0001 0.5751; 0.6071 0.9998 0.2142; 0.3930 0.0002 0.7859; 0.7869 0.5001 0.5740; 0.8929 0.5002 0.7858", "La": "0.9998 0.5000 0.0000; 0.5002 0.0000 0.0000", "Ti": "0.3359 0.5001 0.6719; 0.4459 0.5001 0.8914; 0.1641 0.9999 0.3281; 0.8383 0.0001 0.6765; 0.0541 0.9999 0.1086; 0.6617 0.4999 0.3235", "Al": "0.9457 0.0000 0.8914; 0.5543 0.5000 0.1086", "O": "0.0853 0.2539 0.6756; 0.0917 0.7525 0.6756; 0.2127 0.2299 0.8968; 0.1782 0.7356 0.8967; 0.2826 0.5000 0.5637; 0.3912 0.5000 0.7853; 0.4147 0.2461 0.3244; 0.5841 0.2476 0.6760; 0.2873 0.2701 0.1032; 0.7181 0.2645 0.8960; 0.2174 0.0000 0.4363; 0.7817 0.0000 0.5649; 0.1088 0.0000 0.2147; 0.8943 0.0000 0.7860; 0.9970 0.0000 0.9982; 0.4083 0.7475 0.3244; 0.5904 0.7462 0.6760; 0.3218 0.7644 0.1033; 0.6835 0.7702 0.8960; 0.9096 0.7538 0.3240; 0.9159 0.2524 0.3240; 0.8165 0.7298 0.1040; 0.7819 0.2355 0.1040; 0.7183 0.5000 0.4351; 0.6057 0.5000 0.2140; 0.5030 0.5000 0.0018"}}, "notes_on_the_results": {"doubts": ["In r²SCAN+rVV10 and PBEsol a vibration is so flat that the space group, and the directions of any tilts or polarisation, aren't settled."]}, "run_times": ["a search with the learned potential PET-MAD (44 atoms): 611 s on 16 vCPUs (AMD EPYC).", "a search with the learned potential PET-MAD (44 atoms): 564 s on 32 vCPUs (AMD EPYC).", "PBEsol relaxation in VASP, 11 runs (44 atoms): 411 to 1,504 s each on 32 vCPUs (AMD EPYC, Intel Xeon).", "PBEsol forces on displaced atoms in VASP, 23 runs (44 atoms): 1,036 to 3,040 s each on 32 vCPUs (AMD EPYC, Intel Xeon).", "r²SCAN+rVV10 relaxation in VASP, 3 runs (44 atoms): 2,086 to 3,935 s each on 32 vCPUs (AMD EPYC).", "PBEsol permittivity and Born charges by perturbation theory in VASP, 2 runs (44 atoms): 6,675 to 6,842 s each on 32 vCPUs (AMD EPYC, Intel Xeon).", "r²SCAN+rVV10 forces on displaced atoms in VASP, 14 runs (44 atoms): 871 to 1,673 s each on 32 vCPUs (AMD EPYC, Intel Xeon).", "r²SCAN+rVV10 relaxation under constant forces in VASP (44 atoms): 2,456 s on 32 vCPUs (Intel Xeon).", "r²SCAN+rVV10 levels on a fine mesh in VASP (44 atoms): 726 s on 32 vCPUs (AMD EPYC).", "PBEsol relaxation under constant forces in VASP, 2 runs (44 atoms): 1,228 to 1,571 s each on 32 vCPUs (AMD EPYC, Intel Xeon).", "PBEsol levels on a fine mesh in VASP, 2 runs (44 atoms): 419 to 469 s each on 32 vCPUs (AMD EPYC, Intel Xeon).", "LDA relaxation in VASP (44 atoms): 923 s on 32 vCPUs (Intel Xeon).", "LDA forces on displaced atoms in VASP, 4 runs (44 atoms): 1,456 to 2,052 s each on 32 vCPUs (AMD EPYC).", "LDA permittivity and Born charges by perturbation theory in VASP (44 atoms): 5,070 s on 32 vCPUs (AMD EPYC).", "LDA relaxation under constant forces in VASP, 2 runs (44 atoms): 956 to 1,255 s each on 32 vCPUs (AMD EPYC).", "LDA levels on a fine mesh in VASP (44 atoms): 604 s on 32 vCPUs (AMD EPYC).", "HSE06 single point in VASP (44 atoms): 2,647 s on 32 vCPUs (Intel Xeon).", "dielectric-dependent hybrid single point in VASP (44 atoms): 3,155 s on 32 vCPUs (AMD EPYC)."]}